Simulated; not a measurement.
{"formula": "Fe3Co", "space_group": "Immm", "property": "surface energy and work function", "of": {"face": "(1 0 1)", "terminations": ["Co, with Fe at 0.68 Å beneath it as cut", "Fe, with Fe at 0.66 Å and Fe at 1.31 Å beneath it as cut"]}, "method": {"name": "r²SCAN on a slab", "program": "dft", "known_error": "In our r²SCAN tests on four faces of Fe and Ni, work functions were 0.25 to 1.0 eV too low, and Fe's mean surface energy matched measurement; other magnets' are untested."}, "notes": ["The slab was started in the crystal's magnetic order, and no other was tried at the face.", "The surface stress is rough: in our test on one face of a metal, it went from 0.8 to 1.9 N/m with the mesh and the thickness.", "The moments are sizes, for each element's outermost atoms, however deep those lie. Each is within a sphere whose radius is about 0.4 of its atom's shortest bond, so a change in that bond at the face changes the value by that alone.", "The cut breaks 40.6 Fe–Fe (2.46 to 2.83 Å), 34.8 Fe–Co (2.44 to 2.88 Å) and 5.8 Co–Co (2.83 Å) bonds per nm², for the two new faces together.", "The slab's two sides differ, so its energy and stress are their means, and any pair of numbers is in the order of the terminations.", "The slab is bare and stoichiometric. A learned potential (PET-OMat) chose its cut and starting positions, from which r²SCAN relaxed it, with its middle held. A reconstruction may have been missed, and no other thickness was tried.", "The remaining notes are on the crystal's structure and ground state.", "r²SCAN puts the magnetic metals Cr, Fe and Co too low in energy beside many of their compounds, so one that has been made can seem unstable, most of all where that element is among its competing phases.", "r²SCAN can give a metal moments that are too large, or that the real one lacks, and can choose the wrong order."], "values": {"mean_surface_energy_J_per_m2": 2.83, "work_function_eV": [4.06, 3.9], "mean_tensile_surface_stress_averaged_over_directions_N_per_m": 3.0, "outer_atoms_move_out_from_slab_middle_A": [{"Co": -0.1}, {"Fe": -0.04}], "moment_within_spheres_of_topmost_atoms_μB": [{"Co": 2.06, "Fe": 3.14}, {"Co": 1.93, "Fe": 3.1}], "their_moment_within_spheres_in_the_crystal_μB": [{"Co": 1.93, "Fe": 2.8}, {"Co": 1.93, "Fe": 2.8}]}, "structure": {"cell": {"a": 2.829, "b": 4.013, "c": 8.107}, "sites": [["Fe", "2a", 0, 0, 0], ["Fe", "4j", 0.5, 0, 0.2543], ["Co", "2c", 0.5, 0.5, 0]], "relaxed_in": "r²SCAN", "starting_structure": "a calculated one from the Alexandria database", "slab": {"atoms": 16, "thickness_A": 10.7, "surface_cell": {"a": 4.01, "b": 4.74, "gamma": 115.0}}}, "ground_state": {"method": "r²SCAN", "program": "dft", "energy_above_hull_meV_per_atom": 2, "magnetic_order": "ferromagnetic"}, "notes_on_the_results": {"notes": ["Another cut of this face gives 2.86 J/m², as the mean of its two sides.", "Another cut of this face gives 2.95 J/m²."]}, "run_times": {"this_property": ["The learned potential PET-OMat, first guess at the structure, which DFT may not use (4 atoms): 11 s on 4 vCPUs (AMD EPYC).", "The learned potential PET-OMat, screening and relaxations of candidate slabs, 4 runs (at most 96 atoms): from 25 s (1 face) to 79 s (13 faces) on 16 vCPUs (AMD EPYC), summing to 2.6 min.", "r²SCAN relaxation in a fixed cell, 6 runs (spin-polarised, cell with vacuum): from 35 s (12 atoms, 117 k-points, 4 steps) to 2.1 min (32 atoms, 40 k-points, 5 steps) on 16 vCPUs (AMD EPYC), summing to 5.8 min.", "r²SCAN single point, 11 runs (spin-polarised): from 23 s (4 atoms, 4,900 k-points) to 2.4 min (32 atoms, 96 k-points, cell with vacuum) on 16 vCPUs (AMD EPYC), summing to 11 min.", "Together these used 5.1 vCPU-hours.", "These runs were for 6 cuts of its faces together."]}}